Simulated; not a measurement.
{"defect": "interstitial H", "place": "3.1 Å into the In₀.₅Ga₀.₅As from interface 1, the (001) interface of In₀.₅Ga₀.₅As under InP", "stack": "In₀.₅Ga₀.₅As on InP(001)", "series": ["interstitial H in a stack of In₀.₅Ga₀.₅As on InP(001), by its depth at interface 1, the (001) interface of In₀.₅Ga₀.₅As under InP"], "model": "The clean cell has 192 atoms and is 11.8 × 11.8 Å in the plane. It repeats 19 Å of In₀.₅Ga₀.₅As and 16 Å of InP, with no vacuum. The cell is a coherent (001) superlattice of 19 Å of In₀.₅Ga₀.₅As and 16 Å of InP, with InP's r²SCAN lattice constant in the plane (a = 5.907 Å). The In₀.₅Ga₀.₅As is stretched by 0.3%. An alloy is ordered, so that each site's four neighbours have their sublattice's mean composition, and its band edges differ somewhat from a random one's. Both interfaces have In–As bonds. It was built from the ideal lattices, and r²SCAN relaxed its atoms and its period.", "method": "Plane-wave PAW DFT in our DFT code, with waves that fade out about a cutoff of 510 eV and end at 561, the one k-point (¼, ¼, ¼) and 0.01 eV of Gaussian smearing. The meta-GGA r²SCAN and the screened hybrid HSE06 each relaxed all the atoms, at a fixed lattice. The learned potential PET-MAD, which knows no charge, relaxed 72 starts near this site and proposed 26 forms. Rough neutral single points, and then the relaxed states' orbitals, suggested which charges could be stable with the Fermi level between about -0.3 and 1.1 eV on HSE06's scale below. No charge past ±4 was tried, nor past ±2 in a cell that differs from the clean one only by an O atom or an added H. r²SCAN relaxed the likeliest forms, and some that were built by rule, with the charge +1, 0 or −1. In each charge that it held, it also relaxed any new form among the lowest two that another learned potential found from those forms and 32 or more distortions. That search had two rounds, whose starts and forms are counted together, repeats included. The second had more and other distortions, and handed up to twice as many forms to r²SCAN. HSE06 relaxed the lowest of them and further starts, with the charge +1, 0 or −1. Each charge's lowest state was then solved again, in every functional, with a free spin and a search for lower electronic states. A charge counts only if it stays at the defect. Its periodic images are removed by this study's own solution of Komsa and Pasquarello's model, with a Gaussian charge and a fitted dipole between layers of calculated permittivity, lined up at the far atoms. As a check, HSE06 relaxed each state again in a cell of twice the area, without that search. A layer's band edges are calculated apart, in the same functional on a k-mesh, and lined up by the potential at its inner atoms. They are the bulk material's, and lack a thin layer's confinement, though a monolayer's are those of the lone sheet. A crystal's have r²SCAN's shift from spin–orbit coupling, which nothing else has, and a glass's lie in the tails of its bands. No energy has vibrations or temperature.", "known_errors": "Against 10 measured levels of dangling bonds at Si and SiC under SiO₂, HSE06 was 0.58 eV off on average (28% of the gap). That failed our check, as it did no better between like cases than predicting no change. On Si its +1/0 levels were on average 0.31 eV too low (28%), and its 0/−1 levels 0.13 eV too high (12%). On SiC those of a C adatom over a second-layer C, which may not be the measured centre, were 2.01 eV too high (62%). Against 46 measured levels of main-group defects in bulk crystals, placed in the middle of such stacks' channels, HSE06 gave a value for 43, and was 0.13 eV off on average (7% of the gap). That missed our marks, but beat predicting no change between like cases. Against 24 measured levels of transition metals placed likewise, HSE06 was 0.18 eV off on average (13% of the gap). That passed our check. Against 7 measured valence offsets of heterojunctions, HSE06 was 0.12 eV off on average (23% of their size). That missed our marks, but beat predicting no change between like cases. HSE06's isotropic hyperfine couplings were a median of 22% from 9 measured ones. That missed our marks, but beat predicting no change between like cases. This stack's HSE06 barrier for holes from In₀.₅Ga₀.₅As into InP, as a mean over its interfaces, is 0.11 eV (33%) over the median of 3 laboratories' measurements. A 4×4 k-mesh moved r²SCAN's formation energies of seven defects by up to 0.03 eV (about 1%) in a stack on Si that is 12 Å wide, and a Si vacancy's by 0.18 eV (about 5%) in one of 11 Å. The search for forms had one round unless the method says two, and it can miss a lower one, above all in a glass. After one round, a harder search put some charge over 0.1 eV lower in r²SCAN in 18 of 70 random defects, by 0.55 eV on average (19% of those formation energies) and up to 1.3. After two, a third round did so in 8 of 50 others, by 0.47 eV on average (23% of those formation energies) and up to 1.0. A state with fewer than two unpaired electrons had our DFT code's light search for lower electronic states, and its standard one lowered none of 180 such states. In 139 defects, VASP's r²SCAN levels on the same structures differed by 0.02 eV on average (0.8% of the first layer's HSE06 gap).", "notes": ["At a level outside the gap of In₀.₅Ga₀.₅As, one of the two charges would in time give its carrier to those bands. It stays at the defect here, since this thin cell's gap is wider or its own atoms hold it."], "conventions": "Edges, levels and orbitals count from each functional's own valence edge of In₀.₅Ga₀.₅As, where that layer comes nearest to the defect. A formation energy has the Fermi level there, and exchanges atoms with H₂ molecules. Atoms keep their numbers in the clean stack. The near atoms' places count from the defect's centre, with z across the layers. Each is at its periodic image nearest that, so a bond may cross the cell's edge. An IAO charge is an atom's charge in our DFT code's intrinsic atomic orbitals. A distortion includes any shift of whole layers against each other, which so small a cell can exaggerate.", "band_edges_eV": {"HSE06": {"In₀.₅Ga₀.₅As": {"valence": 0.0, "conduction": 0.51}, "InP": {"valence": -0.46, "conduction": 0.86}}, "HISS": {"In₀.₅Ga₀.₅As": {"valence": 0.0, "conduction": 0.83}, "InP": {"valence": -0.5, "conduction": 1.2}}, "TASK": {"In₀.₅Ga₀.₅As": {"valence": 0.0, "conduction": 0.82}, "InP": {"valence": -0.47, "conduction": 1.31}}, "r²SCAN": {"In₀.₅Ga₀.₅As": {"valence": 0.0, "conduction": 0.19}, "InP": {"valence": -0.42, "conduction": 0.58}}, "G₀W₀ from HSE06, in the bulk crystal, on HSE06's scale, with no like correction to the defect's levels": {"known_error": "G₀W₀'s edges aren't shown to be better than the hybrids'. It has no vertex terms or vibrations, its gap of Si is 1.41 eV, or 26% over the 1.12 measured at room temperature, and a start from r²SCAN made seven crystals' gaps 6 to 15% narrower.", "In₀.₅Ga₀.₅As": {"valence": -0.54, "conduction": 0.13}, "InP": {"valence": -1.03, "conduction": 0.44}}}, "lowest held charges as the Fermi level rises through the gap of In₀.₅Ga₀.₅As": {"HSE06": ["+1"], "HISS": ["+1"], "TASK": ["+1", "−1"], "r²SCAN": ["+1"]}, "charge_transition_levels": [{"charges": "+1/0", "eV": {"HSE06": 1.1, "HISS": 1.29, "TASK": 1.08, "r²SCAN": 0.82}, "against In₀.₅Ga₀.₅As": {"over the conduction edge": ["HSE06", "HISS", "TASK", "r²SCAN"]}, "in_HSE06": {"both_charges_can_be_the_lowest": false, "mass_weighted_distortion_angstrom_root_u": 3.3, "note": "The two charges differ in their bonds, so the distortion and any relaxation energy include that rebonding, which may have a barrier.", "from the edges of In₀.₅Ga₀.₅As, eV": {"over_valence": 1.1, "under_conduction": -0.59}, "from the edges of InP, eV": {"over_valence": 1.57, "under_conduction": -0.25}, "at the fixed atoms of charge 0": {"vertical_level_eV": 0.73, "relaxation_energy_eV": 0.37}, "eV in a cell of twice the area": 1.15}}, {"charges": "+1/−1", "eV": {"HSE06": 0.75, "HISS": 0.95, "TASK": 0.67, "r²SCAN": 0.52}, "against In₀.₅Ga₀.₅As": {"over the conduction edge": ["HSE06", "HISS", "r²SCAN"], "in the gap": ["TASK"]}, "in_HSE06": {"both_charges_can_be_the_lowest": true, "mass_weighted_distortion_angstrom_root_u": 12.2, "note": "The two charges differ in their bonds, so the distortion and any relaxation energy include that rebonding, which may have a barrier.", "from the edges of In₀.₅Ga₀.₅As, eV": {"over_valence": 0.75, "under_conduction": -0.23}, "from the edges of InP, eV": {"over_valence": 1.21, "under_conduction": 0.11}, "eV in a cell of twice the area": 0.75}}, {"charges": "0/−1", "eV": {"HSE06": 0.39, "HISS": 0.62, "TASK": 0.27, "r²SCAN": 0.21}, "against In₀.₅Ga₀.₅As": {"in the gap": ["HSE06", "HISS", "TASK"], "over the conduction edge": ["r²SCAN"]}, "in_HSE06": {"both_charges_can_be_the_lowest": false, "mass_weighted_distortion_angstrom_root_u": 11.4, "note": "The two charges differ in their bonds, so the distortion and any relaxation energy include that rebonding, which may have a barrier.", "from the edges of In₀.₅Ga₀.₅As, eV": {"over_valence": 0.39, "under_conduction": 0.13}, "from the edges of InP, eV": {"over_valence": 0.85, "under_conduction": 0.47}, "eV in a cell of twice the area": 0.34}}], "U = E(q+1) + E(q−1) − 2E(q), in eV, by q": {"0": {"HSE06": -0.72, "HISS": -0.67, "TASK": -0.81, "r²SCAN": -0.61}}, "charge_states": [{"charge": "+1", "formation_energy_eV": {"HSE06": 0.61, "HISS": 0.44, "r²SCAN": 0.8}, "in_HSE06": {"net_spin_moment_mu_B": 0, "atoms": [{"atom": "H193", "bonds_angstrom": {"As88": 1.53}, "iao_charge": -0.04}, {"atom": "As88", "bonds_angstrom": {"H193": 1.53, "Ga80": 2.483, "In73": 2.642, "In90": 2.643}, "bond_angles_degrees": [98.6, 103.4, 104.4, 111.3, 117.3, 118.7], "iao_charge": -0.01, "iao_charge_in_the_clean_stack": -0.17}, {"atom": "Ga95", "bonds_angstrom": {"As103": 2.404, "As100": 2.422, "As83": 2.425}, "bond_angles_degrees": [115.9, 119.2, 120.2], "iao_charge": 0.21, "iao_charge_in_the_clean_stack": 0.11}], "new_bonds_angstrom": {"As88–H193": 1.53}, "broken_bonds_angstrom": {"As88–Ga95": 3.53}, "largest_move_of_a_host_atom_angstrom": {"within 5 Å": 0.6, "beyond": 0.11}, "included_correction_for_periodic_images_eV": 0.03, "near_atoms_angstrom": {"H193": [-0.12, -0.12, -0.05], "As88": [0.88, -0.93, -0.88], "Ga95": [-1.01, 1.22, 1.18], "Ga80": [-0.74, -2.24, -2.24], "As83": [-2.11, 2.39, -0.63], "As100": [-2.17, -0.55, 2.37], "In73": [2.31, 0.9, -2.14], "In90": [2.31, -2.19, 0.94], "As103": [0.75, 2.31, 2.4], "As84": [-2.07, -3.56, -0.62], "As68": [-2.08, -0.63, -3.56], "In75": [-3.67, 0.81, -2.06], "As71": [0.65, 2.31, -3.56], "In92": [-3.68, -2.1, 0.86], "As104": [0.68, -3.68, 2.33], "Ga79": [-0.69, 3.83, -2.12], "As98": [3.77, -0.52, 2.33]}}, "change of HSE06's formation energy in a cell of twice the area, eV": 0.03, "higher_forms_without_the_electronic_search": {"HSE06": [{"eV_higher": 0.04, "net_spin_moment_mu_B": 0, "new_bonds_angstrom": {"As88–H193": 1.53, "In90–H193": 2.1}, "broken_bonds_angstrom": {"As88–In90": 3.54}}], "r²SCAN": [{"eV_higher": 0.04, "net_spin_moment_mu_B": 0, "new_bonds_angstrom": {"As88–H193": 1.53, "In90–H193": 2.09}, "broken_bonds_angstrom": {"As88–In90": 3.52}}, {"eV_higher": 0.07, "net_spin_moment_mu_B": 0, "new_bonds_angstrom": {"As104–H193": 1.53, "In112–H193": 2.11}, "broken_bonds_angstrom": {"As104–In112": 3.51}}, {"eV_higher": 0.15, "net_spin_moment_mu_B": 0, "new_bonds_angstrom": {"In90–H193": 2.04, "As104–H193": 1.53}, "broken_bonds_angstrom": {"In90–As104": 3.56}}]}}, {"charge": "0", "formation_energy_eV": {"HSE06": 1.71, "HISS": 1.73, "r²SCAN": 1.62}, "in_HSE06": {"net_spin_moment_mu_B": 1, "atoms": [{"atom": "H193", "bonds_angstrom": {"As88": 1.701, "Ga95": 1.72}, "bond_angles_degrees": [175.8], "iao_charge": -0.06}, {"atom": "As88", "bonds_angstrom": {"H193": 1.701, "Ga80": 2.441, "In90": 2.598, "In73": 2.604}, "bond_angles_degrees": [97.3, 99.6, 101.7, 112.7, 118.7, 120.5], "iao_charge": -0.1, "iao_charge_in_the_clean_stack": -0.17}, {"atom": "Ga95", "bonds_angstrom": {"H193": 1.72, "As103": 2.446, "As83": 2.461, "As100": 2.462}, "bond_angles_degrees": [101.8, 102.0, 109.2, 111.0, 114.7, 116.7], "iao_charge": 0.09, "iao_charge_in_the_clean_stack": 0.11}], "new_bonds_angstrom": {"As88–H193": 1.7, "Ga95–H193": 1.72}, "broken_bonds_angstrom": {"As88–Ga95": 3.42}, "largest_move_of_a_host_atom_angstrom": {"within 5 Å": 0.59, "beyond": 0.14}, "hirshfeld_spins": {"As88": 0.3, "Ga95": 0.19, "H193": 0.05}, "hyperfine_couplings_MHz": [{"atom": "Ga95", "isotope": "Ga-69", "isotropic": 1316.6, "principal_values": [1257.3, 1258.3, 1434.2]}, {"atom": "As88", "isotope": "As-75", "isotropic": 395.2, "principal_values": [285.2, 287.3, 612.9]}, {"atom": "As83", "isotope": "As-75", "isotropic": 129.6, "principal_values": [118.3, 121.6, 148.9]}, {"atom": "As100", "isotope": "As-75", "isotropic": 81.3, "principal_values": [70.3, 72.8, 100.7]}], "localised_orbitals": [{"eV": 0.78, "spin": "up", "filling": 1.0, "share_on_the_near_atoms": 0.69, "largest_shares": {"As88": 0.24, "H193": 0.15, "Ga95": 0.12, "As83": 0.05}}], "included_correction_for_periodic_images_eV": 0.0, "near_atoms_angstrom": {"H193": [0.0, 0.0, 0.0], "As88": [0.97, -1.02, -0.95], "Ga95": [-0.88, 1.06, 1.03], "Ga80": [-0.71, -2.24, -2.24], "As83": [-2.13, 2.42, -0.6], "As100": [-2.19, -0.51, 2.39], "In73": [2.34, 0.85, -2.15], "In90": [2.33, -2.21, 0.92], "As103": [0.69, 2.32, 2.41], "As84": [-2.06, -3.55, -0.62], "As68": [-2.07, -0.64, -3.55], "In75": [-3.65, 0.83, -2.04], "As71": [0.65, 2.3, -3.54], "In92": [-3.66, -2.09, 0.89], "As104": [0.68, -3.66, 2.33], "Ga79": [-0.71, 3.81, -2.1], "As98": [3.76, -0.52, 2.32]}}, "change of HSE06's formation energy in a cell of twice the area, eV": 0.08, "higher_forms_without_the_electronic_search": {"r²SCAN": [{"eV_higher": 0.15, "net_spin_moment_mu_B": 1, "new_bonds_angstrom": {"Ga80–H193": 1.71, "As88–H193": 1.7}, "broken_bonds_angstrom": {"Ga80–As88": 3.4}}, {"eV_higher": 0.28, "net_spin_moment_mu_B": 1, "new_bonds_angstrom": {"As100–H193": 1.59}}]}}, {"charge": "−1", "formation_energy_eV": {"HSE06": 2.1, "HISS": 2.34, "r²SCAN": 1.83}, "in_HSE06": {"net_spin_moment_mu_B": 0, "atoms": [{"atom": "H193", "bonds_angstrom": {"Ga95": 1.647}, "iao_charge": -0.18}, {"atom": "Ga95", "bonds_angstrom": {"H193": 1.647, "As88": 2.451, "As100": 2.472, "As83": 2.477}, "bond_angles_degrees": [89.7, 90.2, 90.7, 118.4, 119.9, 121.7], "iao_charge": 0.1, "iao_charge_in_the_clean_stack": 0.11}, {"atom": "As103", "bonds_angstrom": {"In105": 2.598, "In111": 2.604, "In89": 2.609}, "bond_angles_degrees": [99.4, 99.5, 100.6], "iao_charge": -0.28, "iao_charge_in_the_clean_stack": -0.22}], "new_bonds_angstrom": {"Ga95–H193": 1.65}, "broken_bonds_angstrom": {"Ga95–As103": 3.04}, "largest_move_of_a_host_atom_angstrom": {"within 5 Å": 0.81, "beyond": 0.16}, "included_correction_for_periodic_images_eV": 0.03, "near_atoms_angstrom": {"As88": [0.74, -0.73, -0.67], "Ga95": [-1.19, 0.39, 0.36], "H193": [-2.22, -0.52, -0.54], "As103": [0.54, 2.07, 2.21], "Ga80": [-0.69, -2.13, -2.12], "In73": [2.27, 0.87, -2.05], "In90": [2.28, -2.11, 0.93], "As100": [-2.14, -0.57, 2.42], "As83": [-2.11, 2.45, -0.67], "As84": [-2.06, -3.55, -0.6], "As68": [-2.07, -0.61, -3.55], "In75": [-3.65, 0.84, -2.03], "As71": [0.65, 2.31, -3.54], "In92": [-3.65, -2.09, 0.92], "In89": [2.16, 3.71, 0.99], "As104": [0.71, -3.68, 2.33], "Ga79": [-0.7, 3.84, -2.11], "As98": [3.78, -0.51, 2.35], "In105": [2.18, 0.93, 3.87], "In111": [-0.63, 3.74, 3.83]}}, "change of HSE06's formation energy in a cell of twice the area, eV": 0.03, "higher_forms_without_the_electronic_search": {"r²SCAN": [{"eV_higher": 0.07, "net_spin_moment_mu_B": 0, "new_bonds_angstrom": {"Ga80–H193": 1.64}, "broken_bonds_angstrom": {"As72–Ga80": 3.15}}, {"eV_higher": 0.22, "net_spin_moment_mu_B": 0, "new_bonds_angstrom": {"In75–H193": 2.04, "In92–H193": 2.02}}, {"eV_higher": 0.82, "net_spin_moment_mu_B": 0, "new_bonds_angstrom": {"Ga95–H193": 1.54}, "broken_bonds_angstrom": {"As88–Ga95": 4.05}}, {"eV_higher": 0.85, "net_spin_moment_mu_B": 0, "new_bonds_angstrom": {"As84–H193": 1.59}}, {"eV_higher": 1.01, "net_spin_moment_mu_B": 0, "new_bonds_angstrom": {"As100–H193": 1.62}}]}}], "agreement_of_the_functionals": {"formation_energies_of_one_sign": "3 of 3"}, "run_times": ["r²SCAN relaxation in our DFT code, 16 runs (192 to 193 atoms): 85 to 1,979 s each on 16 vCPUs (AMD EPYC, AMD EPYC 9755, Intel Xeon).", "search of the defect's forms with the learned potential PET-MAD, 2 runs (193 atoms): 375 to 409 s each on 16 vCPUs (AMD EPYC).", "r²SCAN single point with a search for lower states in our DFT code, 4 runs (192 to 193 atoms): 127 to 396 s each on 32 vCPUs (AMD EPYC, Intel Xeon).", "r²SCAN rough single points on the proposed forms in our DFT code, 4 runs (193 atoms): 50 to 242 s each on 16 vCPUs (AMD EPYC).", "r²SCAN relaxation in our DFT code, 7 runs (193 atoms): 188 to 603 s each on 32 vCPUs (AMD EPYC, AMD EPYC 9755).", "relaxations with a learned potential, and not DFT, 6 runs (193 atoms): 4 to 11 s each on one shared H100.", "HSE06 relaxation in our DFT code, 5 runs (192 to 193 atoms): 293 to 681 s each on 32 vCPUs (AMD EPYC, Intel Xeon).", "HSE06 single point with a search for lower states in our DFT code (192 atoms): 58 s on one H200.", "HSE06 single point with a search for lower states in our DFT code, 4 runs (193 atoms): 60 to 86 s each on one H100.", "HISS single point with a search for lower states in our DFT code, 4 runs (192 to 193 atoms): 77 to 105 s each on one H100.", "TASK single point with a search for lower states in our DFT code, 3 runs (193 atoms): 17 to 22 s each on one H100.", "TASK single point with a search for lower states in our DFT code (192 atoms): 143 s on 32 vCPUs (AMD EPYC).", "r²SCAN relaxation in our DFT code (192 atoms): 14 s on one H100.", "HSE06 relaxation in our DFT code, 4 runs (384 to 385 atoms): 62 to 140 s each on one H100."]}